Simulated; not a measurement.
{"formula": "Zr5C4N", "space_group": "R-3m", "property": "Bader charges", "method": {"name": "r²SCAN, with Bader's analysis of the density", "program": "our DFT code", "known_error": "In our tests on over 100 crystals, our DFT code's and VASP's mean charges of an element differed by 0.01 e in the median, and by about 0.3 e at most, in perchlorates, where our DFT code's match a calculation with all the electrons."}, "notes": ["Sites are numbered by element in the order of the structure's list, and are given only where an element's atoms differ by 0.05 e or more.", "A Bader charge is not an oxidation state: in a salt it's usually smaller, and in an alloy it also counts how the atoms share the space.", "Our own script averages the atoms' charges, and gives any maximum of the density on a bond between two like atoms of a non-metal or metalloid to those atoms.", "Electrons between the atoms, as in an electride, count as an atom's unless the density has a maximum there."], "values": {"mean_charges_e": {"Zr": 2.02, "C": -2.06, "N": -1.88}, "charges_of_unlike_sites_e": {"Zr1": 1.98, "Zr2": 2.07, "Zr3": 1.99}, "mean_basin_volumes_Å3": {"Zr": 11.5, "C": 14.5, "N": 13.6}}, "structure": {"cell": {"a": 3.319, "c": 40.554}, "sites": [["Zr", "3a", 0, 0, 0], ["Zr", "6c", 0, 0, 0.2007], ["Zr", "6c", 0, 0, 0.3996], ["C", "6c", 0, 0, 0.1017], ["C", "6c", 0, 0, 0.2995], ["N", "3b", 0, 0, 0.5]], "relaxed_in": "r²SCAN", "starting_structure": "a calculated one, made by putting other elements into a structure from the Materials Project or the Crystallography Open Database and relaxing it with the learned potential PET-OMat"}, "ground_state": {"method": "r²SCAN", "program": "our DFT code", "energy_above_hull_meV_per_atom": 10, "magnetic_order": "none"}, "notes_on_the_results": {"notes": ["The remaining notes are on the crystal's structure and ground state.", "Another structure of this formula, one from Alexandria in space group Immm, lies 10 meV per atom below the crystal."]}, "run_times": {"this_property": ["Our DFT code, r²SCAN single point with Bader charges (10 atoms, 675 k-points): 16 s on 4 vCPUs (AMD EPYC)."]}}